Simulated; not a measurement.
{"formula": "Y4SnGe2", "space_group": "I-42d", "property": "Bader charges", "method": {"name": "r²SCAN, with Bader's analysis of the density", "program": "our DFT code", "known_error": "In our tests on over 100 crystals, our DFT code's and VASP's mean charges of an element differed by 0.01 e in the median, and by about 0.3 e at most, in perchlorates, where our DFT code's match a calculation with all the electrons."}, "notes": ["A Bader charge is not an oxidation state: in a salt it's usually smaller, and in an alloy it also counts how the atoms share the space.", "Our own script averages the atoms' charges, and gives any maximum of the density on a bond between two like atoms of a non-metal or metalloid to those atoms.", "Electrons between the atoms, as in an electride, count as an atom's unless the density has a maximum there.", "The values leave out spin–orbit coupling."], "structure": {"cell": {"a": 9.043, "c": 8.935}, "sites": [["Y", "16e", 0.0664, 0.1786, 0.3147], ["Sn", "4a", 0, 0, 0], ["Ge", "8d", 0.3731, 0.25, 0.125]], "relaxed_in": "r²SCAN", "starting_structure": "a calculated one from the Alexandria database"}, "values": {"mean_charges_e": {"Y": 1.6, "Sn": -2.09, "Ge": -2.15}, "mean_basin_volumes_Å3": {"Y": 17.5, "Sn": 40.6, "Ge": 36.0}}, "ground_state": {"method": "r²SCAN", "program": "our DFT code", "energy_above_hull_meV_per_atom": 21, "magnetic_order": "none"}, "run_times": {"this_property": ["Our DFT code, r²SCAN single point with Bader charges (14 atoms, 256 k-points): 51 s on 4 vCPUs (AMD EPYC)."]}}